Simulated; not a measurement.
{"formula": "HfNbAs", "space_group": "Pnma", "property": "Bader charges", "method": {"name": "r²SCAN, with Bader's analysis of the density", "program": "our DFT code", "known_error": "In our tests on over 100 crystals, our DFT code's and VASP's mean charges of an element differed by 0.01 e in the median, and by about 0.3 e at most, in perchlorates, where our DFT code's match a calculation with all the electrons."}, "notes": ["A Bader charge is not an oxidation state: in a salt it's usually smaller, and in an alloy it also counts how the atoms share the space.", "Our own script averages the atoms' charges, and gives any maximum of the density on a bond between two like atoms of a non-metal or metalloid to those atoms.", "Electrons between the atoms, as in an electride, count as an atom's unless the density has a maximum there.", "The values leave out spin–orbit coupling."], "values": {"mean_charges_e": {"Hf": 1.29, "Nb": 0.36, "As": -1.65}, "mean_basin_volumes_Å3": {"Hf": 15.5, "Nb": 17.2, "As": 21.0}}, "structure": {"cell": {"a": 7.017, "b": 3.595, "c": 8.523}, "sites": [["Hf", "4c", 0.0411, 0.25, 0.1654], ["Nb", "4c", 0.1371, 0.25, 0.5601], ["As", "4c", 0.2561, 0.25, 0.8561]], "relaxed_in": "r²SCAN", "starting_structure": "a calculated one, made by putting other elements into a structure from the Materials Project or the Crystallography Open Database and relaxing it with the learned potential PET-OMat"}, "ground_state": {"method": "r²SCAN", "program": "our DFT code", "energy_above_hull_meV_per_atom": 0, "magnetic_order": "none"}, "run_times": {"this_property": ["Our DFT code, r²SCAN single point with Bader charges (12 atoms, 400 k-points): 76 s on 4 vCPUs (AMD EPYC)."]}}